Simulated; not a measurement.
{"step": "HCl* + O* → OH* + Cl*", "face": "tetragonal MoSi₂(112)", "about": "Part of a network of reactions for the thermal atomic layer deposition of MoSi2 on itself. The slab was cut from the crystal at rev-vdW-DF2's lattice (a = 3.215, c = 7.867 Å), and is 8.3 Å thick, with its lowest 57% of atoms held and Si outermost. In rev-vdW-DF2 it had the lowest surface energy of 19 endings of 9 low-index faces that aren't polar, each in its smallest cell, at chemical potentials midway between those of the film's equilibria with its two neighbouring solids. In rev-vdW-DF2's tests of this slab with Cl, CO and an adatom, a finer k-mesh than the energies' moved an energy of adsorption by up to 0.02 eV (1.8%), a wider cell (where the site was the same) by 0.03 eV (2.3%), and more held layers by 0.09 eV (7.4%), where the percentages are of those energies' mean size. Its outer atoms shift off their symmetric places, in patterns that lie within 0.02 eV a cell of one another. The film is taken to be this form of the crystal, though it may grow in another, or be amorphous.", "method": "Plane-wave PAW DFT in our DFT code. rev-vdW-DF2 made the structures and vibrations, from starts that learned potentials proposed, and r²SCAN+rVV10, optB88-vdW and RPBE are single points on those structures. optB88-vdW is close kin to rev-vdW-DF2, so their agreement shows little, and RPBE has no dispersion, so it binds large fragments too weakly. A star marks what is adsorbed. Each fragment is alone in its cell on a clean face, where a film that grows is crowded and rough. Energies are electronic, with no zero-point energy unless they say so. The slab is Mo24Si60, with its lowest 48 atoms held, in a cell of 1.24 nm² by 25 Å, with a dipole correction. Its k-mesh is 2×2 shifted for structures and 3×3 for energies, which are extrapolated from a Gaussian smearing of 0.2 eV. Each energy had a search for lower electronic states. rev-vdW-DF2's also tested for a magnet, and the other methods have spin only where it found one. Wavenumbers are with the slab held still, so by the reduced mass the stretch of a bond to one of its atoms is too low, by up to about half where that atom is much the lighter. Reactants and products are each at their lowest found, and apart, from runs that aren't among those timed here. Atoms count as bonded within 1.22 times the sum of their covalent radii plus 0.1 Å, and hollows of different stacking aren't told apart.", "search": "The learned potential PET-MAD began 18 scans and 40 guesses with the bonds half made, and refined the lowest, which it also tried at 24 other places. Another learned potential climbed from 32 copies of the lowest tops. DFT tried 2 of the lowest paths, and a lower one may exist. Moves between sites and conformers are taken to be faster than the step. One calculator jumped between all these structures, which is the likely cause of any warning on its trajectory's energy.", "known_errors": ["Against 15 barriers of small molecules on Ru, Rh, Ir and NiAl, derived from measurements (three are those of functionals that match molecular beams, one of them RPBE), the mean absolute error was 0.41 eV (46% of the mean size) in rev-vdW-DF2, 0.50 (55%) in r²SCAN+rVV10, 0.35 (39%) in optB88-vdW and 0.16 (18%) in RPBE. On average rev-vdW-DF2 put the 7 from the gas 0.56 eV (77%) too low, the 5 splittings on the surface 0.29 eV (31%) too low and the 3 recombinations 0.28 eV (22%) too high. In rev-vdW-DF2, 29 differences between them of over 0.2 eV (0.87 on average) were 58% off, and 86% had the right sign. So rev-vdW-DF2 missed our pass mark (0.2 eV and 25%, with differences under 50% off and 85% right in sign). RPBE met it. Trends between faces are barely tested. No measured case had a halogen, a precursor or a large ligand, or was on Mo or a silicide.", "A random 162 steps were searched again on PET-MAD alone, about three times as hard and from another seed. In rev-vdW-DF2 its top was over 0.1 eV lower (about 14% of a typical barrier) in 24, and that much higher in 11. Only 10 of the lower ones were converged saddles that lead to the products, and those were at most 0.5 eV lower.", "As a test of the program alone, VASP made r²SCAN+rVV10 single points on the same structures for 1099 steps of smaller fragments without spin. Its barriers differed from our DFT code's by a mean 0.004 eV (0.6% of their mean size), and by at most 0.03."], "outcome": "The top is a saddle that was converged on DFT's forces, with a negative curvature along its mode. DFT relaxations from its two sides gave the structures before and after it. Those could stop at 0.05 eV/Å, so either may be a shelf and no true minimum.", "top_above_the_reactants_eV": {"rev-vdW-DF2": -0.05, "r²SCAN+rVV10": -0.08, "optB88-vdW": -0.01, "RPBE": 0.08, "range": "0.16 eV, of values near zero (0.07 eV without RPBE)"}, "reaction_energy_eV": {"rev-vdW-DF2": -1.68, "r²SCAN+rVV10": -1.89, "optB88-vdW": -1.64, "RPBE": -1.89, "range": "0.25 eV, 14% of their mean size (0.25 eV without RPBE)", "signs": "agree"}, "rates": {"about": "By transition-state theory, at kT/h over the highest in free energy of the top and the two sides, with no tunnelling, diffusion or count of equivalent paths. Where two fragments meet, a constant is per site, and is to be multiplied by both coverages. The adsorbate's atoms vibrate harmonically on a rigid slab, with imaginary modes and those under 50 cm⁻¹ raised to that, which understates the entropy of what is loosely bound.", "°C": [200, 300, 400], "forward": {"rev-vdW-DF2_zero_point_change_to_the_top_eV": -0.03, "rev-vdW-DF2_prefactor_over_the_top_at_300_°C_per_s": "3.1e+11", "log10_rate_constant_per_s": {"rev-vdW-DF2": [12.3, 12.2, 12.0], "r²SCAN+rVV10": [12.7, 12.5, 12.3], "optB88-vdW": [12.0, 11.8, 11.8], "RPBE": [10.9, 11.0, 11.0], "range": [1.8, 1.5, 1.3], "range_without_RPBE": [0.7, 0.7, 0.5]}}, "backward": {"rev-vdW-DF2_zero_point_change_to_the_top_eV": -0.13, "rev-vdW-DF2_prefactor_over_the_top_at_300_°C_per_s": "9.5e+11", "log10_rate_constant_per_s": {"rev-vdW-DF2": [-4.0, -1.2, 0.7], "r²SCAN+rVV10": [-5.9, -2.8, -0.6], "optB88-vdW": [-4.0, -1.2, 0.7], "RPBE": [-7.7, -4.3, -1.9], "range": [3.7, 3.1, 2.6], "range_without_RPBE": [1.9, 1.6, 1.3]}}}, "in_rev-vdW-DF2": {"apart": {"HCl*": "no bond to the slab", "O*": "O to 1 Mo and 2 Si", "Cl*": "Cl to 1 Si", "OH*": "O to 1 Si"}, "along_the_path": {"before": {"eV_against_the_top_on_the_structures_mesh": -0.05, "parting_Cl1–H2_Å": 1.33, "forming_H2–O3_Å": 1.74, "bonded": "O to 2 Si"}, "top": {"eV_against_the_top_on_the_structures_mesh": 0.0, "parting_Cl1–H2_Å": 1.46, "forming_H2–O3_Å": 1.37, "bonded": "O to 2 Si"}, "after": {"eV_against_the_top_on_the_structures_mesh": -0.38, "parting_Cl1–H2_Å": 2.11, "forming_H2–O3_Å": 1.01, "bonded": "Cl to 1 Si; O to 2 Si"}}, "at_the_top": {"bonds_to_the_slab_Å": {"O3–Si(s)": [1.77, 1.78]}, "own_bonds_Å": {"Cl1–H2": 1.46}, "bader_charge_e": -1.61, "bader_charges_e": {"Cl1": -0.53, "H2": 0.47, "O3": -1.55}, "work_function_eV": {"clean": 4.58, "with_it": 4.88}, "largest_move_of_a_slab_atom_Å": 0.59, "wavenumbers_cm-1": "200i 67 126 242 328 429 904 966 1026", "structure_Å": "Cl1 0.00 0.00 2.23; H2 -0.69 -1.09 1.54; O3 -1.14 -2.19 0.87; Si(s) -2.39 -2.56 -0.34; Si(s) 0.16 -3.03 0.01"}}, "notes": ["In rev-vdW-DF2, r²SCAN+rVV10 the top lies below the reactants or the products, so the barrier is only the rise to the higher of those."], "doubts": ["Some of these results are doubtful; see the notes after them."], "notes_on_the_results": {"doubts": ["The top moves distant atoms of the slab by up to 0.48 Å, so its energy may include a change of the face itself."]}, "run_times": ["a search for a fragment's poses with the learned potential PET-MAD (86 atoms): 168 s on 16 vCPUs (AMD EPYC).", "a search for a step's saddles with the learned potential PET-MAD (87 atoms): 1,182 s on 16 vCPUs (AMD EPYC).", "rev-vdW-DF2 search for a saddle and its ends in our DFT code, with the learned potential PET-MAD choosing the steps, 2 runs (87 atoms): 249 to 532 s each on 16 vCPUs (AMD EPYC).", "rev-vdW-DF2 relaxation of a slab in our DFT code (84 atoms): 23 s on 16 vCPUs (AMD EPYC).", "rev-vdW-DF2 single point on a slab in our DFT code, with a search for lower electronic states, 3 runs (84 to 87 atoms): 16 to 233 s each on 16 vCPUs (AMD EPYC).", "r²SCAN+rVV10 single point on a slab in our DFT code, with a search for lower electronic states, 2 runs (84 to 87 atoms): 92 to 131 s each on 16 vCPUs (AMD EPYC).", "optB88-vdW single point on a slab in our DFT code, with a search for lower electronic states, 2 runs (84 to 87 atoms): 29 to 46 s each on 16 vCPUs (AMD EPYC).", "RPBE single point on a slab in our DFT code, with a search for lower electronic states, 2 runs (84 to 87 atoms): 31 to 41 s each on 16 vCPUs (AMD EPYC).", "searches for saddles and their ends with a learned potential, and not DFT (87 atoms): 25 s on one shared H100.", "rev-vdW-DF2 force constants of an adsorbate by finite differences in our DFT code (87 atoms): 229 s on 16 vCPUs (AMD EPYC)."]}